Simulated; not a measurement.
{"formula": "As", "space_group": "R-3m", "property": "the elastic constants, and the bulk, shear and Young's moduli, in a hybrid", "method": {"name": "small strains in a hybrid, starting from the crystal as relaxed in B3LYP", "program": "dft", "run_in": "B3LYP", "as_run": ["The DFT code strained the relaxed crystal in B3LYP. Its stresses are corrected for a coarse k-mesh by runs of r²SCAN."], "by_quantity": ["elastic constant C₁₁, elastic constant C₁₂, elastic constant C₁₃, elastic constant C₃₃, elastic constant C₄₄, elastic constant C₆₆: B3LYP; from a calculation that gave no moduli"], "in_general": "The crystal is strained slightly along each independent direction, in the hybrid that relaxed it and its own magnetic order. Each cell's atoms are relaxed on a coarse k-mesh, and r²SCAN's change of stress on a fine one corrects for that, except in a magnetic or correlated insulator, or where a strain nearly closes r²SCAN's gap. The moduli are Hill's means at 0 K. The DFT code relaxes the crystal and each strained cell's atoms, and gives the stresses. Our own scripts combine them and fit the constants."}, "notes": ["The DFT code strained the relaxed crystal in B3LYP. Its stresses are corrected for a coarse k-mesh by runs of r²SCAN."], "caution": "Some of these results are doubtful; see the notes after them.", "values": {"bulk_modulus_in_GPa": null, "shear_modulus_in_GPa": null, "Young's_modulus_in_GPa": null}, "structure": {"cell": {"a": 3.648, "c": 25.454}, "sites": [["As", "6c", 0, 0, 0.1934]], "relaxed_in": "B3LYP", "starting_structure": "a measured one from the Crystallography Open Database"}, "notes_on_the_results": {"notes": ["Elastic constants in GPa (atoms relaxed under strains of about 1%, x along a and y in the plane of a and b): C₁₁ = 64.7, C₁₂ = 11.2, C₁₃ = 0.2, C₃₃ = 0.2, C₄₄ = 0.0, C₁₄ = 0.0.", "Hill's mean would give a bulk modulus of 8.6 GPa and a shear modulus of 6.7 GPa. Those may be far off, and don't count as results, since the strain ε₃ costs too little to tell whether the crystal is mechanically stable."], "on_the_method": {"caveats": ["Its layers, chains or molecules are all but unbound in this functional, so its volume probably depends on where the relaxation stopped."]}}, "run_times": {"this_calculation": ["r²SCAN relaxation in a fixed cell for the elastic constants, 5 runs (2 atoms, 242 k-points): from 9 s (3 steps) to 22 s (5 steps) on 4 vCPUs (Intel Xeon), summing to 86 s.", "B3LYP relaxation in a fixed cell for the elastic constants, 4 runs (2 atoms, 50 k-points, 3 steps): 16 to 17 s each on 16 vCPUs (AMD EPYC), summing to 67 s.", "r²SCAN single point for the elastic constants, 8 runs (2 atoms): from 1 s (50 k-points) to 5 s (242 k-points) on 4 vCPUs, summing to 20 s.", "Together these used 25 vCPU-minutes."]}}